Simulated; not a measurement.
{"formula": "BiInTa2O8", "space_group": "P-1", "property": "refractive index and optical absorption", "method": {"name": "r²SCAN by independent particles, moved to HSE06's gap, without excitons, local fields, phonons or spin–orbit coupling", "program": "dft", "known_error": "In our tests on 54 crystals with direct gaps over 1.2 eV, it missed the refractive index measured below the gap by 3% on average, while Abbe numbers were about a quarter too high, and absorption near the edge was often only half the measured."}, "notes": ["If p, d or f levels of Bi form a band edge, spin–orbit coupling mixes them, which can brighten a weak or forbidden transition, though not one that parity forbids.", "The onsets share the error of HSE06's gap. In our tests on 35 oxides of early transition metals to which it gave over 4 eV, HSE06's gap was always wider than the measured one, mostly an edge of absorption, by 1.0 eV on average.", "Coordinates of k are in the reciprocal axes of the conventional cell.", "The remaining notes are on the crystal's structure and ground state.", "With spin–orbit coupling a gap in r²SCAN is usually too narrow, so it needn't be nearer the real one than the gap without."], "caution": "Some of these results are doubtful; see the notes after them.", "values": {"refractive_index_at_long_wavelengths": 2.22, "electronic_permittivity": 4.93, "refractive_index_at_589_nm": 2.29, "refractive_index_at_589_nm_by_polarisation": {"at 15° from b": 2.25, "at 25° from c": 2.28, "nearly perpendicular to the bc plane": 2.33}, "birefringence_at_long_wavelengths": 0.066, "birefringence_at_589_nm": 0.072, "abbe_number": 25, "onset_of_direct_absorption_at_1_per_μm_eV": 4.5, "onset_above_band_gap_eV": 0.03, "onset_of_direct_absorption_at_10_per_μm_eV": 4.75, "direct_absorption_at_589_nm_per_μm": 0, "efficiency_of_an_ideal_solar_cell_0.5_μm_thick_by_direct_absorption_percent": 0.0}, "structure": {"cell": {"a": 5.368, "b": 7.643, "c": 7.599, "alpha": 79.32, "beta": 91.86, "gamma": 88.59}, "sites": [["Bi", "2i", 0.2523, 0.3693, 0.3799], ["In", "2i", 0.2814, 0.8666, 0.3183], ["Ta", "2i", 0.2212, 0.3196, 0.8458], ["Ta", "2i", 0.2481, 0.8255, 0.8209], ["O", "2i", 0.0687, 0.1037, 0.301], ["O", "2i", 0.0089, 0.3153, 0.6123], ["O", "2i", 0.0886, 0.8008, 0.0625], ["O", "2i", 0.1354, 0.5643, 0.8286], ["O", "2i", 0.3682, 0.0595, 0.8218], ["O", "2i", 0.4306, 0.2917, 0.057], ["O", "2i", 0.5241, 0.6254, 0.3348], ["O", "2i", 0.4109, 0.8213, 0.5941]], "relaxed_in": "r²SCAN", "starting_structure": "a calculated one from the Materials Project"}, "ground_state": {"method": "r²SCAN", "program": "dft", "energy_above_hull_meV_per_atom": 29, "magnetic_order": "none"}, "notes_on_the_results": {"notes": ["Every transition is moved up by 0.84 eV, which makes the least direct gap 4.48 eV, as in HSE06. That is also its band gap, to within 0.02 eV.", "The transition across r²SCAN's least direct gap, at a point near k = (0.25, 0.27, −0.35), is weak: its Kane energy 2|p|²/m is 0.15 eV, as a mean over polarisations. The first transition at that point whose mean Kane energy is 1 eV or more lies 1.35 eV higher.", "The polarisations' onsets lie close together: their spread, from where one reaches 1 per μm to where all do, is 0.05 eV.", "Up to 11 eV, the mean ε₂, smoothed by 0.1 eV, has a peak of 8.6 at 6.3 eV.", "Spin–orbit coupling, which is left out, narrows the least direct gap by 0.15 eV, and may move the onsets by as much.", "The remaining notes are on the crystal's structure and ground state.", "The crystal's relaxation moved far from the starting structure.", "Without spin–orbit coupling, a wide gap in r²SCAN of an oxide of Bi is typically within about 10% of the measured edge of absorption."]}, "run_times": {"this_property": ["HSE06 single point with band energies (24 atoms, 18 k-points, bands at 12 k-points): 46 s on 16 vCPUs (AMD EPYC).", "r²SCAN single point with independent-particle optics (24 atoms, 54 k-points, 190 bands, k·p interpolation between the k-points): 3.3 min on 4 vCPUs (Intel Xeon).", "r²SCAN single point with independent-particle optics (24 atoms, 54 k-points, 1 k-point for the optics, 61 empty bands): 60 s on 4 vCPUs (Intel Xeon).", "Together these used 29 vCPU-minutes."]}}